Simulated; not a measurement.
{"formula": "La3Zn2Ga9", "space_group": "Immm", "property": "optical response and colour of a metal", "method": {"name": "r²SCAN", "program": "dft", "known_error": "In our tests on 21 metals, its reflectance near 633 nm missed the measured one by 4 percentage points in the median, but by 19 to 28 in copper, TiN and AuAl₂, and in an earlier test by 38 in VN."}, "notes": ["The spectrum is that of independent particles, without local fields or spin–orbit coupling. The free electrons' damping isn't calculated, but taken as 0.1 eV. The transitions between bands are smeared by 0.1 eV, and their lifetimes, which would smooth peaks and dips, are left out.", "A reflectance is a flat surface's at normal incidence, and the colour is that of its mirror reflection in daylight. They and ε are means over polarisations. The film is free-standing and has that mean ε, and the sunlight is AM1.5G. The sphere is far smaller than the wavelength, and a value for a range is a mean over photon energy.", "r²SCAN misplaces the f levels of La, so the transitions from or to them are unreliable.", "The lowest plasmon is taken as the first energy at which ε₁ rises through zero with an ε₂ under 2, or under 5 if that zero is sharp. The strongest peak of energy loss can lie far higher. Over 8 eV ε₁ often grazes zero, so the plasmon can be many eV wide, and another zero could have counted. Its energy hasn't been tested against measurement."], "values": {"unscreened_plasma_energy_of_free_electrons_eV": 4.0, "least_unscreened_plasma_energy_over_polarisations_eV": 3.88, "polarisation_of_plasmon_and_onset": "none, as they are those of the mean ε", "lowest_plasmon_eV": 13.5, "interband_onset_eV": null, "reflectance_percent": {"450 nm": 61, "550 nm": 61, "633 nm": 62, "650 nm": 62}, "permittivity_at_633_nm": {"ε1": -3.8, "ε2": 28}, "interband_ε2": {"0.5 eV": 84, "0.75 eV": 65, "1 eV": 46, "1.25 eV": 37, "1.5 eV": 33, "2 eV": 28, "3 eV": 18, "5 eV": 6.9}, "plasmonic_quality_−ε1/ε2_at_633_nm": 0.13, "colour_CIELAB": {"L*": 83, "a*": 0, "b*": 0, "C*": 0}, "sunlight_absorbed_by_an_opaque_piece_percent": 35, "daylight_through_a_10_nm_film_percent": 16, "width_of_hyperbolic_range_eV": 0.0, "absorption_of_a_small_sphere_in_water_um2_per_um3": {"400 to 700 nm": 11, "700 to 1350 nm": 4.0}, "mean_interband_ε2_from_800_to_2500_nm": 50}, "structure": {"cell": {"a": 4.341, "b": 10.046, "c": 12.959}, "sites": [["La", "2a", 0, 0, 0], ["La", "4i", 0, 0, 0.3204], ["Zn", "4h", 0, 0.2237, 0.5], ["Ga", "2d", 0.5, 0, 0.5], ["Ga", "8l", 0, 0.272, 0.1413], ["Ga", "8l", 0, 0.3699, 0.3362]], "relaxed_in": "r²SCAN", "starting_structure": "a calculated one from the Alexandria database"}, "ground_state": {"method": "r²SCAN", "program": "dft", "energy_above_hull_meV_per_atom": 61, "magnetic_order": "none"}, "notes_on_the_results": {"notes": ["The free electrons' plasma energy is 4.00 eV (4.2 along a, 4.0 along b and 3.9 along c). With the transitions between bands, the lowest plasmon lies at 13.50 eV, where the mean ε₁ rises through zero and ε₂, with the free electrons' part, is 0.24.", "The mean ε₂ of the transitions between bands is already over 1 at 0.3 eV, the lowest energy that is looked at, so no onset is given. A clear window, in which it stays under 1 just above the plasmon, is looked for only where the plasmon lies under 5 eV.", "At 633 nm, by axis, ε is 0.65 + 31i along a, −8.0 + 24i along b and −4.0 + 30i along c. Depending on the polarisation, it reflects 60% along a, 63% along b and 62% along c, a contrast of 4 points by the unrounded values.", "The absorption of a small sphere of it in water has no strong, clear peak between 0.5 and 5 eV, but rises to 71 μm² per μm³ by 5 eV. The sphere's plasmon needs ε₁ near −3.5 and a small ε₂.", "From 1.26 eV to 2.04 eV, ε₁ is negative for one polarisation and positive for another. But to count as hyperbolic it has to be larger in size than ε₂ in both, and no such range is 0.05 eV wide. Within that stretch it comes nearest at 1.80 eV, where ε is 2.3 + 31i along a, −9.7 + 26i along b and −2.5 + 31i along c."]}, "run_times": {"this_property": ["r²SCAN single point with independent-particle optics (14 atoms, 288 k-points, 144-point k-mesh for the optics, 205 bands, k·p interpolation between the k-points): 59 s on 16 vCPUs (AMD EPYC)."]}}